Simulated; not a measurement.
{"formula": "PtAl", "space_group": "P2_13", "property": "relaxed structure and ground state", "method": {"name": "revPBE+D3", "program": "dft", "in_general": "The crystal is relaxed with density functional theory in a plane-wave PAW code, using revPBE+D3, with spin. That is revPBE, a GGA functional, with the D3(BJ) correction for dispersion forces. DFT starts from a learned potential's guess (PET-MAD or PET-OMat) where that lies near the starting structure, and from the starting structure too where the guess goes far. A few collinear magnetic orders are tried wherever a moment survives, and the relaxation keeps the starting symmetry unless such an order lowers it. All this is at 0 K, for perfectly ordered crystals, without zero-point energy, spin–orbit coupling or a Hubbard U."}, "values": {"volume_Å3_per_atom": 14.11, "density_g_per_cm3": 13.07, "formation_energy_eV_per_atom": -1.063, "band_gap_eV": 0.0, "magnetic_order": "none"}, "structure": {"cell": {"a": 4.833}, "sites": [["Pt", "4a", 0.0955, 0.0955, 0.0955], ["Al", "4a", 0.4052, 0.4052, 0.4052]], "relaxed_in": "revPBE+D3", "starting_structure": "a calculated one from the Materials Project", "before_relaxation": {"space_group": "P2_13", "cell": {"a": 4.879}, "sites": [["Pt", "4a", 0.0949, 0.0949, 0.0949], ["Al", "4a", 0.406, 0.406, 0.406]]}}, "notes_on_the_results": {"notes": ["Relaxed PtAl: space group P2_13, 8 atoms in the primitive cell, 14.11 Å³ per atom, 13.07 g/cm³", "Neighbours: Pt has 7 Al (3 at 2.58 and 4 at 2.59 Å) and 6 Pt at 2.99 Å. Al has 7 Pt (3 at 2.58 and 4 at 2.59 Å) and 6 Al at 2.99 Å.", "Formation energy: −1.063 eV per atom, from fcc Pt (space group Fm-3m) and fcc Al (space group Fm-3m).", "Magnetism: no moments. No lower state came from starting with parallel spins.", "Band gap (revPBE+D3): none, so it is a metal. Its electrons could fill whole bands, but these overlap the next by at least 1.16 eV. The density of states at the Fermi level, averaged over about 0.1 eV, is 0.14 per eV per atom."]}, "run_times": {"this_calculation": ["revPBE+D3 single point, 5 runs (8 atoms): from 6 s (250 k-points, light settings) to 10 s (864 k-points) on 4 vCPUs (Intel Xeon), summing to 36 s.", "revPBE+D3 relaxation (8 atoms, 432 k-points, 5 steps): 17 s on 4 vCPUs (Intel Xeon).", "revPBE+D3 single point with band energies (8 atoms, 432 k-points, bands at 121 k-points): 18 s on 4 vCPUs (Intel Xeon).", "s-dftd3, D3 dispersion energies at several volumes (8 atoms): 1 s on 4 vCPUs (AMD EPYC).", "Together these used 4.8 vCPU-minutes."]}}